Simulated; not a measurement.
{"formula": "Ba2AuZrTe5", "space_group": "Cmc2_1", "property": "orbital make-up of the electronic states", "method": {"name": "r²SCAN+rVV10, with Löwdin's projections of the states", "program": "our DFT code", "known_error": "In our tests on 61 crystals, our DFT code and VASP agreed within 0.05 eV on a centre and 1 point on a share nine times in ten, but another choice of orbitals often changes a share by 10 to 60% of itself, and typically moves a centre by 0.1 eV, or by 0.3 for an early metal's d and 0.7 for a metal's p."}, "notes": ["Our DFT code projects the states on free atoms' orbitals, made orthogonal by Löwdin's method, and our own script averages over energy, so counts and shares are approximate.", "A shell's centre is the mean energy of the middle 80% of its filled states, over all its element's atoms, and its marks are the means around their 10% and 90% points. Its count includes its share of the bonds, so a formally empty shell has one too.", "Energies are from the Fermi level, and states are counted down to −12 eV, or −17 for Ba 5p, Zr 4d, Te 5s and Te 5p. A shell may have gaps between its marks, so its centre is a mean and needn't be a level. Weight in a distant band can pull a mark far out, and the centre too.", "Densities of states are of both spins, and are converged to about 5%, except beside narrow peaks and in dips. Those at the Fermi level are averaged over about 0.1 eV, so beside a steep edge they take in its tail.", "The rest of the states lies in shells that aren't named, such as most elements' outer s, or in no orbital, as between the atoms. Most metals' empty p shells aren't projected on, so their neighbours' counts and shares take in part of that weight.", "The empty d shell of Ba is projected on for the shares, and not for the counts.", "The d shell of Ba is wide enough to take in part of the neighbours' states, so its weight at the Fermi level can be too high.", "These states are calculated without spin–orbit coupling, which would split Au 5d, Ba 5p and Te 5p."], "structure": {"cell": {"a": 4.348, "b": 19.975, "c": 13.697}, "sites": [["Ba", "4a", 0, 0.1176, 0], ["Ba", "4a", 0, 0.1264, 0.3654], ["Au", "4a", 0, 0.4291, 0.0983], ["Zr", "4a", 0, 0.1851, 0.686], ["Te", "4a", 0, 0.0392, 0.7085], ["Te", "4a", 0, 0.2976, 0.0397], ["Te", "4a", 0, 0.303, 0.331], ["Te", "4a", 0, 0.3344, 0.6823], ["Te", "4a", 0, 0.4979, 0.9255]], "relaxed_in": "r²SCAN+rVV10", "starting_structure": "a calculated one from the Alexandria database"}, "values": {"filled_shells": {"Ba 5p": {"electrons_per_atom": 6.0, "centre_eV": -13.07, "lower_mark_eV": -13.3, "upper_mark_eV": -12.2}, "Au 5d": {"electrons_per_atom": 9.7, "centre_eV": -4.35, "lower_mark_eV": -5.1, "upper_mark_eV": -2.1}, "Zr 4d": {"electrons_per_atom": 2.8, "centre_eV": -2.55, "lower_mark_eV": null, "upper_mark_eV": -0.8}, "Te 5s": {"electrons_per_atom": 1.8, "centre_eV": -10.64, "lower_mark_eV": -11.8, "upper_mark_eV": -8.4}, "Te 5p": {"electrons_per_atom": 4.8, "centre_eV": -2.1, "lower_mark_eV": -4.4, "upper_mark_eV": -0.6}}, "states_at_the_fermi_level_per_eV_per_atom": 0.39, "mean_states_per_eV_per_atom_in_ranges_from_the_fermi_level": {"−1.5 to 0 eV": 0.8, "−0.3 to 0 eV": 0.41, "0 to 0.3 eV": 0.3, "0 to 1.5 eV": 0.22}, "shares_at_the_fermi_level_percent": {"Te 5p": 74, "Au 5d": 9, "Zr 4d": 9, "Ba 5d": 4, "Te 5s": 1, "the rest": 4}, "states_at_the_fermi_level_per_eV_per_atom_of_its_element": {"Ba 5d": 0.074, "Au 5d": 0.3, "Zr 4d": 0.3, "Te 5s": 0.004, "Te 5p": 0.51}}, "ground_state": {"method": "r²SCAN+rVV10", "program": "our DFT code", "energy_above_hull_meV_per_atom": 53, "magnetic_order": "none"}, "notes_on_the_results": {"notes": ["Part of Zr 4d lies far down, among the s bands, which pull its lower mark down to −7.2 eV, so that isn't given as a value.", "Within 1.5 eV of the Fermi level the density of states, per eV and atom and averaged over about 0.1 eV, is highest (1.10) at −1.30 eV. Within 1.5 eV of the Fermi level it is lowest (0.036) at +0.55 eV."]}, "run_times": {"this_property": ["Our DFT code, r²SCAN+rVV10 single point with density of states, 2 runs (18 atoms, 243 k-points, 1,280-point k-mesh for the density of states): 6.6 to 6.9 min each on 16 vCPUs (Intel Xeon).", "Of these, the runs added for the analysis of the shells (methods run: r²SCAN+rVV10) used 1.8 vCPU-hours.", "Of these, the runs added for the analysis of the Fermi level (methods run: r²SCAN+rVV10) used 1.8 vCPU-hours.", "A calculation may also rest on runs that weren't added for it."]}}